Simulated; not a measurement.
{"series": "Al0.67Sc0.33N with 3n Ti on cation sites and n cation vacancies, in a cell of 48 formula units, stress-free", "what_changes": "the number n", "about": "These values are gathered from the members' own records, and the series may have further members that aren't given here. A pair of members is compared in the methods that have both. The methods disagree on it if two put it in opposite orders, each by more than any stated margin, and it's otherwise too close to tell if one is within that margin. Signs are counted likewise. A percentage is null where the mean size is within the margin. Agreement between methods doesn't show that they're right.", "quantities": [{"quantity": "the rock salt phase's energy over the wurtzite phase's, in meV per formula unit", "methods_and_checks": ["DFT, from structures that the learned potential PET-MAD proposed. Each semilocal functional has its own relaxations, and any other method is a single point on those of r²SCAN+rVV10. Rock salt's cations are always quasi-random. The nearest checks against measurements follow, for r²SCAN+rVV10. The dopant's share past which rock salt is lower than wurtzite, against where it first appears in films: 33% off on 4 values (mark 25%). This missed our marks. It's 49% against 35 to 40% in AlScN, 37% against 58% in ZnMgO, and 19% against 30% in AlCrN."], "members": [{"member": "n = 0 (Al32Sc16N48)", "r²SCAN+rVV10": 101.9, "r²SCAN": 147.4, "PBEsol": 26.4, "LDA": 3.3, "HSE06": 109.0}, {"member": "n = 1 (Al28Sc16Ti3N48)", "r²SCAN+rVV10": 42.8, "r²SCAN": 86.6, "PBEsol": -20.9, "LDA": -44.0, "HSE06": 56.4}, {"member": "n = 2 (Al24Sc16Ti6N48)", "note": "The wurtzite phase isn't kept in PBEsol and LDA.", "r²SCAN+rVV10": -2.8, "r²SCAN": 41.3, "HSE06": 18.7}, {"member": "n = 3 (Al20Sc16Ti9N48)", "note": "The wurtzite phase isn't kept in PBEsol and LDA.", "r²SCAN+rVV10": -52.0, "r²SCAN": -13.2, "HSE06": -25.7}], "agreement": {"margin": 2.0, "all methods": {"on_each_member's_sign": {"agree": 2, "disagree": 2}, "on_each_pair's_order": {"agree": 6, "disagree": 0}}, "r²SCAN against r²SCAN+rVV10": {"on_each_member's_sign": {"agree": 3, "disagree": 1}, "on_each_pair's_order": {"agree": 6, "disagree": 0}, "mean_difference": 43.0, "mean_absolute_difference_as_percent_of_the_mean_size": 86.3, "mean_absolute_difference_in_changes_between_members_as_percent_of_their_mean_size": 4.0}, "HSE06 against r²SCAN+rVV10": {"on_each_member's_sign": {"agree": 3, "disagree": 1}, "on_each_pair's_order": {"agree": 6, "disagree": 0}, "mean_difference": 17.1, "mean_absolute_difference_as_percent_of_the_mean_size": 34.3, "mean_absolute_difference_in_changes_between_members_as_percent_of_their_mean_size": 12.9}, "PBEsol against r²SCAN+rVV10": {"on_each_member's_sign": {"agree": 1, "disagree": 1}, "on_each_pair's_order": {"agree": 1, "disagree": 0}, "mean_difference": -69.6, "mean_absolute_difference_as_percent_of_the_mean_size": 96.2, "mean_absolute_difference_in_changes_between_members_as_percent_of_their_mean_size": 20.0}, "LDA against r²SCAN+rVV10": {"on_each_member's_sign": {"agree": 1, "disagree": 1}, "on_each_pair's_order": {"agree": 1, "disagree": 0}, "mean_difference": -92.7, "mean_absolute_difference_as_percent_of_the_mean_size": 128.1, "mean_absolute_difference_in_changes_between_members_as_percent_of_their_mean_size": 20.0}}}, {"quantity": "the wurtzite phase's gap, in eV", "methods_and_checks": ["DFT, from structures that the learned potential PET-MAD proposed. Each semilocal functional has its own relaxations, and any other method is a single point on those of r²SCAN+rVV10. The gap counts a defect's level. The nearest checks against measurements follow. The HSE06 gap, against AlScN, AlBN, AlYN and ZnMgO films: 12% off on 13 values (mark 10%); the changes are 39% off; 7 of 8 go the right way. This missed our marks."], "members": [{"member": "n = 0 (Al32Sc16N48)", "r²SCAN+rVV10": 3.7, "r²SCAN": 3.75, "PBEsol": 3.19, "LDA": 3.14, "HSE06": 4.58}, {"member": "n = 1 (Al28Sc16Ti3N48)", "r²SCAN+rVV10": 2.65, "r²SCAN": 2.66, "PBEsol": 2.23, "LDA": 2.15, "HSE06": 3.53}, {"member": "n = 2 (Al24Sc16Ti6N48)", "note": "The wurtzite phase isn't kept in PBEsol and LDA.", "r²SCAN+rVV10": 2.45, "r²SCAN": 2.48, "HSE06": 3.27}, {"member": "n = 3 (Al20Sc16Ti9N48)", "note": "The wurtzite phase isn't kept in PBEsol and LDA.", "r²SCAN+rVV10": 1.48, "r²SCAN": 1.59, "HSE06": 2.27}], "agreement": {"margin": 0.03, "all methods": {"on_each_member's_sign": {"agree": 4, "disagree": 0}, "on_each_pair's_order": {"agree": 6, "disagree": 0}}, "r²SCAN against r²SCAN+rVV10": {"on_each_member's_sign": {"agree": 4, "disagree": 0}, "on_each_pair's_order": {"agree": 6, "disagree": 0}, "mean_difference": 0.05, "mean_absolute_difference_as_percent_of_the_mean_size": 1.9, "mean_absolute_difference_in_changes_between_members_as_percent_of_their_mean_size": 4.7}, "HSE06 against r²SCAN+rVV10": {"on_each_member's_sign": {"agree": 4, "disagree": 0}, "on_each_pair's_order": {"agree": 6, "disagree": 0}, "mean_difference": 0.842, "mean_absolute_difference_as_percent_of_the_mean_size": 32.8, "mean_absolute_difference_in_changes_between_members_as_percent_of_their_mean_size": 4.8}, "PBEsol against r²SCAN+rVV10": {"on_each_member's_sign": {"agree": 2, "disagree": 0}, "on_each_pair's_order": {"agree": 1, "disagree": 0}, "mean_difference": -0.465, "mean_absolute_difference_as_percent_of_the_mean_size": 14.6, "mean_absolute_difference_in_changes_between_members_as_percent_of_their_mean_size": 8.6}, "LDA against r²SCAN+rVV10": {"on_each_member's_sign": {"agree": 2, "disagree": 0}, "on_each_pair's_order": {"agree": 1, "disagree": 0}, "mean_difference": -0.53, "mean_absolute_difference_as_percent_of_the_mean_size": 16.7, "mean_absolute_difference_in_changes_between_members_as_percent_of_their_mean_size": 5.7}}}, {"quantity": "the barrier to uniform reversal by the layered hexagonal structure, in meV per formula unit", "methods_and_checks": ["DFT, from structures that the learned potential PET-MAD proposed. Each semilocal functional has its own relaxations, and any other method is a single point on those of r²SCAN+rVV10. A barrier is its top over the starting state, so it leaves out the larger climb from any lower structure on the way. Barriers have no measured values. The nearest checks against measurements follow, for r²SCAN+rVV10. The steepest slope of a uniform reversal's energy against its polarisation, in stress-free cells, against alloy films' coercive fields: 4.0 times as large on 9 values (mark 50%). This missed our marks. In clamped AlScN it's 6 times. Films switch by nuclei and moving walls. That slope's relative changes, against those of coercive fields: the changes are 39% off; 12 of 14 go the right way. This met our marks."], "members": [{"member": "n = 0 (Al32Sc16N48)", "r²SCAN+rVV10": 81.8, "r²SCAN": 91.2, "PBEsol": 52.7, "LDA": 46.0, "HSE06": 80.3}, {"member": "n = 1 (Al28Sc16Ti3N48)", "r²SCAN+rVV10": 42.7, "r²SCAN": 50.3, "PBEsol": 19.5, "LDA": 14.9, "HSE06": 41.3}, {"member": "n = 2 (Al24Sc16Ti6N48)", "note": "The wurtzite phase isn't kept in PBEsol and LDA.", "r²SCAN+rVV10": 17.2, "r²SCAN": 23.8, "HSE06": 16.3}, {"member": "n = 3 (Al20Sc16Ti9N48)", "note": "No value, as the reversed state had 11 of its 24 columns turn back."}], "agreement": {"margin": 2.0, "all methods": {"on_each_member's_sign": {"agree": 3, "disagree": 0}, "on_each_pair's_order": {"agree": 3, "disagree": 0}}, "r²SCAN against r²SCAN+rVV10": {"on_each_member's_sign": {"agree": 3, "disagree": 0}, "on_each_pair's_order": {"agree": 3, "disagree": 0}, "mean_difference": 7.87, "mean_absolute_difference_as_percent_of_the_mean_size": 16.7, "mean_absolute_difference_in_changes_between_members_as_percent_of_their_mean_size": 4.3}, "HSE06 against r²SCAN+rVV10": {"on_each_member's_sign": {"agree": 3, "disagree": 0}, "on_each_pair's_order": {"agree": 3, "disagree": 0}, "mean_difference": -1.27, "mean_absolute_difference_as_percent_of_the_mean_size": 2.7, "mean_absolute_difference_in_changes_between_members_as_percent_of_their_mean_size": 0.9}, "PBEsol against r²SCAN+rVV10": {"on_each_member's_sign": {"agree": 2, "disagree": 0}, "on_each_pair's_order": {"agree": 1, "disagree": 0}, "mean_difference": -26.1, "mean_absolute_difference_as_percent_of_the_mean_size": 42.0, "mean_absolute_difference_in_changes_between_members_as_percent_of_their_mean_size": 15.1}, "LDA against r²SCAN+rVV10": {"on_each_member's_sign": {"agree": 2, "disagree": 0}, "on_each_pair's_order": {"agree": 1, "disagree": 0}, "mean_difference": -31.8, "mean_absolute_difference_as_percent_of_the_mean_size": 51.1, "mean_absolute_difference_in_changes_between_members_as_percent_of_their_mean_size": 20.5}}}, {"quantity": "the barrier on the lowest free path found, in meV per formula unit", "methods_and_checks": ["DFT, from structures that the learned potential PET-MAD proposed. Each semilocal functional has its own relaxations, and any other method is a single point on those of r²SCAN+rVV10. A barrier is its top over the starting state, so it leaves out the larger climb from any lower structure on the way. On a free path the rows of atoms needn't reverse in step, so its barrier depends on the cell's size. The main method is r²SCAN+rVV10. The other methods have only the saddle that is highest in the main one. Barriers have no measured values. The nearest checks against measurements follow, for r²SCAN+rVV10. The steepest slope of a uniform reversal's energy against its polarisation, in stress-free cells, against alloy films' coercive fields: 4.0 times as large on 9 values (mark 50%). This missed our marks. In clamped AlScN it's 6 times. Films switch by nuclei and moving walls. That slope's relative changes, against those of coercive fields: the changes are 39% off; 12 of 14 go the right way. This met our marks."], "members": [{"member": "n = 0 (Al32Sc16N48)", "r²SCAN+rVV10": 60.0, "r²SCAN": 58.1, "PBEsol": 56.9, "HSE06": 56.9}, {"member": "n = 1 (Al28Sc16Ti3N48)", "note": "Its own record lists a doubt. In PBEsol and LDA no saddle was found near the free path's top, so it has no value there.", "r²SCAN+rVV10": 33.9, "r²SCAN": 42.2, "HSE06": 32.6}, {"member": "n = 2 (Al24Sc16Ti6N48)", "note": "The wurtzite phase isn't kept in PBEsol and LDA. Its own record lists a doubt. The free path's top lies at 0.07 eV a cell in PET-MAD and 0.53 in r²SCAN+rVV10, where an atom has moved 0.17 Å from the path. So the search is a poor guide here, and it wasn't tested that this saddle still joins the two states.", "r²SCAN+rVV10": 11.4, "r²SCAN": 18.6, "HSE06": 10.7}, {"member": "n = 3 (Al20Sc16Ti9N48)", "note": "No value, for a reason that its own record gives."}]}, {"quantity": "the polarisation that reverses by the layered hexagonal structure, in μC/cm²", "methods_and_checks": ["DFT, from structures that the learned potential PET-MAD proposed. Each semilocal functional has its own relaxations, and any other method is a single point on those of r²SCAN+rVV10. The nearest checks against measurements follow, for r²SCAN+rVV10. The polarisation, against the remanent one of AlScN, AlBN, AlYN, AlGdN, GaScN and ZnMgO films: 7% off on 15 values (mark 10%); the changes are 37% off; 6 of 6 go the right way. This met our marks."], "members": [{"member": "n = 0 (Al32Sc16N48)", "r²SCAN+rVV10": 110.5, "r²SCAN": 111.3, "PBEsol": 108.4, "LDA": 108.6}, {"member": "n = 1 (Al28Sc16Ti3N48)", "r²SCAN+rVV10": 90.4, "r²SCAN": 92.6, "PBEsol": 81.8, "LDA": 78.0}, {"member": "n = 2 (Al24Sc16Ti6N48)", "note": "The wurtzite phase isn't kept in PBEsol and LDA.", "r²SCAN+rVV10": 78.8, "r²SCAN": 82.0}, {"member": "n = 3 (Al20Sc16Ti9N48)", "note": "No value, as the reversed state had 11 of its 24 columns turn back."}], "agreement": {"margin": 0.3, "all methods": {"on_each_member's_sign": {"agree": 3, "disagree": 0}, "on_each_pair's_order": {"agree": 3, "disagree": 0}}, "r²SCAN against r²SCAN+rVV10": {"on_each_member's_sign": {"agree": 3, "disagree": 0}, "on_each_pair's_order": {"agree": 3, "disagree": 0}, "mean_difference": 2.07, "mean_absolute_difference_as_percent_of_the_mean_size": 2.2, "mean_absolute_difference_in_changes_between_members_as_percent_of_their_mean_size": 7.6}, "PBEsol against r²SCAN+rVV10": {"on_each_member's_sign": {"agree": 2, "disagree": 0}, "on_each_pair's_order": {"agree": 1, "disagree": 0}, "mean_difference": -5.35, "mean_absolute_difference_as_percent_of_the_mean_size": 5.3, "mean_absolute_difference_in_changes_between_members_as_percent_of_their_mean_size": 32.3}, "LDA against r²SCAN+rVV10": {"on_each_member's_sign": {"agree": 2, "disagree": 0}, "on_each_pair's_order": {"agree": 1, "disagree": 0}, "mean_difference": -7.15, "mean_absolute_difference_as_percent_of_the_mean_size": 7.1, "mean_absolute_difference_in_changes_between_members_as_percent_of_their_mean_size": 52.2}}}]}